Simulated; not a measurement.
{"formula": "C6H5FN2O2", "space_group": "P2_1/c", "property": "effective masses", "method": {"name": "r²SCAN+rVV10 without spin–orbit coupling or phonons, as the bare bands' conductivity masses, averaged over each edge's carriers at 300 K", "program": "The DFT code and BoltzTraP2 26.3.1"}, "notes": ["A carrier's mass is the harmonic mean over directions.", "The distance to the next band is the least at one k-point, among the states within 0.1 eV of the edge.", "Coordinates of k are in the reciprocal axes of the conventional cell.", "The remaining notes are on the crystal's structure and ground state.", "In a crystal of molecules, the gap in r²SCAN+rVV10 was typically 35 to 45% narrower than by G₀W₀ in our tests."], "caution": "Some of these results are doubtful; see the notes after them.", "structure": {"cell": {"a": 5.522, "b": 15.287, "c": 6.991, "beta": 94.53}, "sites": [["C", "4e", 0.0191, 0.1825, 0.3194], ["C", "4e", 0.0319, 0.1626, 0.8206], ["C", "4e", 0.1438, 0.2417, 0.8707], ["C", "4e", 0.1986, 0.6599, 0.7796], ["C", "4e", 0.2127, 0.6898, 0.2728], ["C", "4e", 0.3242, 0.5767, 0.8469], ["H", "4e", 0.0989, 0.1191, 0.3511], ["H", "4e", 0.2233, 0.5432, 0.9534], ["H", "4e", 0.3217, 0.243, 0.9483], ["H", "4e", 0.3185, 0.6317, 0.3109], ["H", "4e", 0.348, 0.5317, 0.7283], ["O", "4e", 0.0859, 0.0135, 0.8065], ["O", "4e", 0.3371, 0.0885, 0.9946], ["N", "4e", 0.1608, 0.0831, 0.8774], ["N", "4e", 0.3184, 0.734, 0.8215], ["F", "4e", 0.4469, 0.0966, 0.5661]], "relaxed_in": "r²SCAN+rVV10", "starting_structure": "a measured one from the Crystallography Open Database"}, "values": {"electron_mass_mₑ": 3.6, "electron_masses_by_direction_mₑ": {"along b": 2.2, "at 8° from [101]": 3.2, "at 5° from [10−1]": 16}, "electron_density_of_states_mass_mₑ": 4.7, "effective_density_of_conduction_states_at_300_K_per_cm3": 2.5e+20, "conduction_bottom_at": "Γ", "distance_to_the_next_conduction_band_eV": 0.0, "hole_mass_mₑ": 4.1, "hole_masses_by_direction_mₑ": {"at 22° from [101]": 1.5, "at 9° from [10−1]": 22, "along b": 45}, "hole_density_of_states_mass_mₑ": 9.5, "effective_density_of_valence_states_at_300_K_per_cm3": 7.3e+20, "valence_top_at": "zone-boundary point k = (0.5, 0, 0)", "distance_to_the_next_valence_band_eV": 0.0}, "ground_state": {"method": "r²SCAN+rVV10", "program": "dft", "energy_above_hull_meV_per_atom": 478, "magnetic_order": "none"}, "notes_on_the_results": {"notes": ["HSE06 puts the valence top at Γ, so the holes' masses may differ from these.", "The remaining notes are on the crystal's structure and ground state.", "Its volume ends 6% smaller than in the measured structure from which it began. The calculation leaves out thermal and zero-point expansion."], "on_the_method": {"known_error": "We have no test on crystals of molecules or on bands as narrow as its electrons' and holes', whose masses depend strongly on the functional, and whose real carriers often hop as small polarons."}}, "run_times": {"this_property": ["r²SCAN+rVV10 single point with band energies, 7 runs (64 atoms, 16 k-points): from 4 s (bands at 2 k-points) to 2.8 min (bands at 320 k-points) on 16 vCPUs, summing to 6.9 min.", "BoltzTraP2, band interpolation and Boltzmann transport (64 atoms, 10 bands, 563 irreducible k-points): 16 s on 4 vCPUs (AMD EPYC).", "Together these used 1.9 vCPU-hours."]}}